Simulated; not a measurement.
{"formula": "KCaZnBr5", "space_group": "C2/c", "property": "Bader charges", "method": {"name": "r²SCAN+rVV10, with Bader's analysis of the density", "program": "our DFT code", "known_error": "In our tests on over 100 crystals, our DFT code's and VASP's mean charges of an element differed by 0.01 e in the median, and by about 0.3 e at most, in perchlorates, where our DFT code's match a calculation with all the electrons."}, "notes": ["Sites are numbered by element in the order of the structure's list, and are given only where an element's atoms differ by 0.05 e or more.", "A Bader charge is not an oxidation state: in a salt it's usually smaller, and in an alloy it also counts how the atoms share the space.", "Our own script averages the atoms' charges, and gives any maximum of the density on a bond between two like atoms of a non-metal or metalloid to those atoms.", "The remaining notes are on the crystal's structure and ground state.", "The gap of a halide in r²SCAN+rVV10 is typically 25 to 35% too narrow, by our tests."], "structure": {"cell": {"a": 9.259, "b": 12.283, "c": 10.034, "beta": 113.21}, "sites": [["K", "4e", 0, 0.3539, 0.25], ["Ca", "4a", 0, 0, 0], ["Zn", "4e", 0, 0.6835, 0.25], ["Br", "4e", 0, 0.0947, 0.25], ["Br", "8f", 0.129, 0.2103, 0.6283], ["Br", "8f", 0.1765, 0.4304, 0.9439]], "relaxed_in": "r²SCAN+rVV10", "starting_structure": "a calculated one from the Alexandria database"}, "values": {"mean_charges_e": {"K": 0.87, "Ca": 1.57, "Zn": 1.04, "Br": -0.7}, "charges_of_unlike_sites_e": {"Br1": -0.78, "Br2": -0.67, "Br3": -0.68}, "mean_basin_volumes_Å3": {"K": 23.1, "Ca": 13.7, "Zn": 13.8, "Br": 41.9}}, "ground_state": {"method": "r²SCAN+rVV10", "program": "our DFT code", "energy_above_hull_meV_per_atom": 26, "magnetic_order": "none"}, "run_times": {"this_property": ["Our DFT code, r²SCAN+rVV10 single point with Bader charges (16 atoms, 84 k-points): 18 s on 16 vCPUs (AMD EPYC)."]}}